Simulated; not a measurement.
{"formula": "InSb(P2O7)2", "space_group": "Pna2_1", "property": "dielectric response", "method": {"name": "r²SCAN perturbation theory, at 0 K", "program": "dft", "known_error": "In our tests against measurements, in r²SCAN, electronic permittivities of main-group and closed-shell compounds were typically 4% too high (65 crystals), and static ones under 20 were 4% off (85, mostly measured at room temperature)."}, "notes": ["The indices and the reflectance, at normal incidence, hold well below the gap and above the vibrations, and the polarisability is by Clausius and Mossotti's relation. A single permittivity is a mean over directions, and the single index and the reflectance follow from the mean electronic permittivity. The principal indices are listed lowest first, and the birefringence is their spread.", "Tensors have x along a and y in the plane of a and b, and a Born tensor is that of the atom at its site's listed position, with a row for each direction of the field. An element's sites are numbered in the structure's order.", "The listed frequencies are harmonic, at Γ and transverse, with each degenerate set given once. Stability away from Γ wasn't calculated.", "The static permittivity is for a cell that keeps its shape, so it leaves out any part from a piezoelectric strain.", "The values leave out spin–orbit coupling.", "The remaining notes are on the crystal's structure and ground state.", "The gap in r²SCAN is typically 20 to 30% too narrow, by our tests."], "structure": {"cell": {"a": 7.955, "b": 16.154, "c": 7.999}, "sites": [["In", "4a", 0.0167, 0.1261, -0.0008], ["Sb", "4a", 0.0191, 0.3773, 0.5012], ["P", "4a", 0.0885, 0.5672, 0.6245], ["P", "4a", 0.0962, 0.8136, 0.897], ["P", "4a", 0.1064, 0.3294, 0.8858], ["P", "4a", 0.1252, 0.0753, 0.5965], ["O", "4a", 0.0053, 0.3216, 0.7183], ["O", "4a", 0.0206, 0.4101, 0.9675], ["O", "4a", 0.0194, 0.0042, 0.5418], ["O", "4a", 0.0346, 0.4244, 0.2741], ["O", "4a", 0.0547, 0.1586, 0.5108], ["O", "4a", 0.068, 0.2559, 0.9926], ["O", "4a", 0.0742, 0.7194, 0.8857], ["O", "4a", 0.1006, 0.855, 0.7317], ["O", "4a", 0.1279, 0.4746, 0.5991], ["O", "4a", 0.1428, 0.094, 0.7788], ["O", "4a", 0.1972, 0.567, 0.0174], ["O", "4a", 0.2126, 0.8519, 0.3611], ["O", "4a", 0.2433, 0.3297, 0.496], ["O", "4a", 0.2461, 0.6163, 0.637]], "relaxed_in": "r²SCAN", "starting_structure": "a calculated one from the Materials Project"}, "values": {"static_permittivity": 6.24, "electronic_permittivity": 2.75, "ionic_permittivity": 3.49, "refractive_index": 1.66, "principal_refractive_indices": [1.654, 1.662, 1.662], "birefringence": 0.008, "reflectance_below_the_gap": 0.061, "electronic_polarisability_Å3_per_formula_unit": 22.6, "static_permittivity_tensor": [[6.28, 0, 0], [0, 6.33, 0], [0, 0, 6.12]], "electronic_permittivity_tensor": [[2.73, 0, 0], [0, 2.76, 0], [0, 0, 2.76]], "born_charges_e": [{"site": "In", "mean": 3.69, "tensor": [[3.65, 0.09, 0.29], [-0.2, 3.77, -0.02], [-0.29, -0.17, 3.66]]}, {"site": "Sb", "mean": 5.03, "tensor": [[4.98, -0.62, 0.47], [0.25, 5.06, 0.42], [-0.24, -0.09, 5.04]]}, {"site": "P1", "mean": 3.81, "tensor": [[3.4, 0.64, 0.45], [-0.73, 3.97, 0.02], [-0.65, 0.14, 4.07]]}, {"site": "P2", "mean": 3.93, "tensor": [[4.1, 0.27, 0.49], [-0.01, 4.09, 0.59], [-0.34, -0.58, 3.62]]}, {"site": "P3", "mean": 3.69, "tensor": [[3.65, -0.07, -0.28], [-0.17, 3.52, -0.59], [0.44, 0.76, 3.92]]}, {"site": "P4", "mean": 3.74, "tensor": [[4.03, -0.76, -0.45], [0.52, 3.49, -0.03], [0.26, -0.16, 3.69]]}, {"site": "O1", "mean": -1.73, "tensor": [[-1.33, 0.03, -0.52], [0.07, -1.07, 0.28], [-0.78, 0.09, -2.79]]}, {"site": "O2", "mean": -1.81, "tensor": [[-1.5, 0.58, 0.83], [0.76, -1.85, -0.78], [0.83, -0.92, -2.08]]}, {"site": "O3", "mean": -1.61, "tensor": [[-1.4, -0.44, -0.1], [-0.7, -2.34, -0.4], [-0.19, -0.28, -1.1]]}, {"site": "O4", "mean": -1.75, "tensor": [[-1.34, 0, -0.45], [0.21, -1.15, 0.46], [-0.92, 0.41, -2.76]]}, {"site": "O5", "mean": -1.81, "tensor": [[-1.92, 0.88, -0.81], [0.76, -1.95, 0.8], [-0.78, 0.69, -1.57]]}, {"site": "O6", "mean": -1.62, "tensor": [[-1.08, -0.27, 0.1], [-0.3, -2.42, 0.7], [0.07, 0.39, -1.36]]}, {"site": "O7", "mean": -1.8, "tensor": [[-1.18, -0.49, 0.07], [-0.46, -3.15, 0.18], [0.11, 0.34, -1.08]]}, {"site": "O8", "mean": -1.62, "tensor": [[-1.14, 0.06, -0.32], [0.06, -1.27, 0.41], [-0.17, 0.63, -2.47]]}, {"site": "O9", "mean": -1.76, "tensor": [[-1.04, -0.22, -0.12], [0.06, -3.03, -0.5], [0.04, -0.45, -1.21]]}, {"site": "O10", "mean": -1.62, "tensor": [[-1.17, 0.14, 0.34], [-0.01, -1.08, -0.28], [0.09, -0.38, -2.61]]}, {"site": "O11", "mean": -1.78, "tensor": [[-2.97, 0.09, -0.71], [0.21, -1.05, 0.1], [-0.51, 0.03, -1.31]]}, {"site": "O12", "mean": -1.6, "tensor": [[-2.56, 0.38, 0.11], [0.21, -1.07, 0.06], [0.26, -0.11, -1.16]]}, {"site": "O13", "mean": -1.81, "tensor": [[-2.93, 0.57, 0.83], [0.57, -1.18, -0.25], [0.62, -0.08, -1.32]]}, {"site": "O14", "mean": -1.57, "tensor": [[-2.25, -0.61, 0.2], [-0.39, -1.28, 0.03], [0.34, 0.07, -1.18]]}], "infrared_active_frequencies_cm-1": [54, 59, 61, 61, 77, 77, 82, 83, 91, 94, 95, 99, 109, 110, 110, 124, 125, 125, 130, 134, 135, 135, 149, 150, 157, 158, 160, 162, 165, 167, 168, 179, 187, 198, 200, 211, 212, 217, 219, 223, 225, 227, 235, 237, 238, 245, 250, 253, 257, 261, 268, 272, 272, 273, 277, 279, 280, 287, 288, 290, 296, 299, 302, 304, 305, 308, 316, 317, 321, 322, 324, 329, 336, 342, 346, 349, 350, 356, 370, 373, 374, 376, 377, 379, 379, 384, 386, 404, 405, 406, 422, 422, 424, 456, 459, 460, 469, 472, 474, 507, 509, 513, 514, 517, 521, 534, 549, 551, 555, 555, 558, 562, 564, 570, 578, 584, 584, 592, 596, 597, 598, 603, 608, 615, 621, 624, 636, 637, 640, 724, 731, 735, 737, 740, 741, 926, 928, 931, 967, 970, 972, 978, 1000, 1007, 1024, 1026, 1039, 1047, 1058, 1061, 1073, 1079, 1079, 1089, 1102, 1105, 1109, 1109, 1111, 1126, 1135, 1136, 1142, 1152, 1183, 1191, 1192, 1195, 1206, 1213, 1214, 1228, 1230, 1251, 1272, 1299, 1300], "permittivity_that_each_adds": [0.0, 0.0, 0.0, 0.02, 0.0, 0.01, 0.01, 0.0, 0.06, 0.03, 0.03, 0.0, 0.0, 0.02, 0.02, 0.0, 0.0, 0.0, 0.0, 0.09, 0.04, 0.05, 0.02, 0.01, 0.0, 0.08, 0.03, 0.04, 0.05, 0.0, 0.02, 0.02, 0.0, 0.0, 0.0, 0.17, 0.0, 0.03, 0.02, 0.0, 0.03, 0.13, 0.03, 0.03, 0.0, 0.0, 0.0, 0.04, 0.03, 0.04, 0.01, 0.02, 0.01, 0.03, 0.02, 0.13, 0.12, 0.21, 0.01, 0.05, 0.0, 0.01, 0.14, 0.01, 0.03, 0.01, 0.0, 0.12, 0.01, 0.01, 0.0, 0.02, 0.0, 0.05, 0.0, 0.0, 0.0, 0.0, 0.01, 0.0, 0.05, 0.0, 0.01, 0.0, 0.01, 0.0, 0.01, 0.0, 0.02, 0.01, 0.0, 0.04, 0.0, 0.0, 0.0, 0.03, 0.01, 0.04, 0.0, 0.0, 0.0, 0.08, 0.03, 0.05, 0.02, 0.0, 0.0, 0.0, 0.01, 0.0, 0.01, 0.02, 0.0, 0.03, 0.01, 0.0, 0.0, 0.0, 0.0, 0.01, 0.02, 0.0, 0.0, 0.0, 0.0, 0.01, 0.01, 0.0, 0.0, 0.0, 0.0, 0.01, 0.0, 0.0, 0.0, 0.09, 0.01, 0.0, 0.04, 0.02, 0.06, 0.01, 0.0, 0.01, 0.0, 0.03, 0.02, 0.09, 0.0, 0.04, 0.01, 0.01, 0.01, 0.01, 0.0, 0.0, 0.0, 0.01, 0.02, 0.01, 0.0, 0.03, 0.02, 0.0, 0.0, 0.0, 0.0, 0.0, 0.0, 0.04, 0.01, 0.02, 0.03, 0.0, 0.01, 0.0, 0.0], "other_optical_frequencies_cm-1": [59, 70, 81, 84, 98, 109, 115, 139, 141, 151, 166, 187, 189, 203, 225, 235, 251, 264, 269, 281, 294, 303, 307, 325, 330, 335, 357, 370, 372, 383, 403, 427, 456, 474, 509, 524, 546, 552, 564, 582, 595, 613, 621, 631, 728, 743, 926, 967, 993, 1025, 1065, 1082, 1100, 1106, 1141, 1166, 1205, 1231, 1235, 1287], "highest_polar_longitudinal_frequency_cm-1": 1301}, "ground_state": {"method": "r²SCAN", "program": "dft", "energy_above_hull_meV_per_atom": 0, "magnetic_order": "none"}, "notes_on_the_results": {"notes": ["Of the 3.49 that the ions add to the mean permittivity, 0.21 comes from the vibration at 287 cm⁻¹ (kinetic energy 78% O and 12% In). The lowest vibration that adds 0.1 or more is at 211 cm⁻¹ (63% O, 14% Sb, 12% In and 11% P), and adds 0.17. The polar vibrations' mean frequency, weighted by what each adds and taken over inverse squares, is 246 cm⁻¹. That leaves out those under 94 cm⁻¹, which together add only 0.10.", "The lowest optical vibration's kinetic energy is 71% O, 12% P and 11% In, and the highest one's 60% O and 40% P."]}, "run_times": {"this_property": ["r²SCAN DFPT Γ-point phonons, permittivity and Born charges with their ground state (80 atoms, 8 k-points, further k-points of its own for the field's response): 16 min on 16 vCPUs (Intel Xeon)."]}}